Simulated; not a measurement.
{"formula": "NaBiMgS3", "space_group": "P2_1/m", "property": "refractive index and optical absorption", "method": {"name": "r²SCAN by independent particles, moved to HSE06's gap, without excitons, local fields, phonons or spin–orbit coupling", "program": "dft", "known_error": "In our tests on 54 crystals with direct gaps over 1.2 eV, it missed the refractive index measured below the gap by 3% on average, while Abbe numbers were about a quarter too high, and absorption near the edge was often only half the measured."}, "notes": ["If p, d or f levels of Bi form a band edge, spin–orbit coupling mixes them, which can brighten a weak or forbidden transition, though not one that parity forbids, and can shrink the spread between polarisations.", "The onsets share the error of HSE06's gap. In our tests on 56 compounds of Tl, Pb or Bi, HSE06 without spin–orbit coupling missed the measured gap by 0.5 eV on average, and was usually too wide.", "Coordinates of k are in the reciprocal axes of the conventional cell.", "The remaining notes are on the crystal's structure and ground state.", "Without spin–orbit coupling, the gap in r²SCAN of a compound of Pb, Bi or Po can be far wider than the real one, as it is in PbTe and Bi₂Te₃.", "With spin–orbit coupling a gap in r²SCAN is usually too narrow, so it needn't be nearer the real one than the gap without."], "caution": "Some of these results are doubtful; see the notes after them.", "values": {"refractive_index_at_long_wavelengths": 2.76, "electronic_permittivity": 7.61, "refractive_index_at_589_nm": 3.05, "refractive_index_at_589_nm_by_polarisation": {"at 18° from a": 2.91, "along b": 3.06, "at 19° from c": 3.17}, "birefringence_at_long_wavelengths": 0.192, "birefringence_at_589_nm": 0.263, "abbe_number": null, "onset_of_direct_absorption_at_1_per_μm_eV": 2.65, "onset_above_band_gap_eV": 0.23, "onset_of_direct_absorption_at_10_per_μm_eV": 3.13, "direct_absorption_at_589_nm_per_μm": 0, "efficiency_of_an_ideal_solar_cell_0.5_μm_thick_by_direct_absorption_percent": 10.1}, "structure": {"cell": {"a": 6.8, "b": 3.913, "c": 9.718, "beta": 90.59}, "sites": [["Na", "2e", 0.0831, 0.25, 0.181], ["Bi", "2e", 0.4075, 0.25, 0.8254], ["Mg", "2e", 0.7541, 0.25, 0.4962], ["S", "2e", 0.0929, 0.25, 0.6429], ["S", "2e", 0.4215, 0.25, 0.3528], ["S", "2e", 0.7474, 0.25, 0.0057]], "relaxed_in": "r²SCAN", "starting_structure": "a calculated one from the Alexandria database"}, "ground_state": {"method": "r²SCAN", "program": "dft", "energy_above_hull_meV_per_atom": 34, "magnetic_order": "none"}, "notes_on_the_results": {"notes": ["Every transition is moved up by 0.32 eV, which makes the least direct gap 2.42 eV, as in HSE06. That is also its band gap.", "The transition across r²SCAN's least direct gap, at the zone-boundary point k = (0, 0, 0.5), is weak: its Kane energy 2|p|²/m is 0.50 eV, as a mean over polarisations. The first transition at that point whose mean Kane energy is 1 eV or more lies 0.50 eV higher.", "Some polarisation reaches 1 per μm at 2.48 eV, and at 2.92 eV all of them do, a spread of 0.45 eV. The first polarisation lies at 11° from a and the last along b, 90° apart.", "Up to 9 eV, the mean ε₂, smoothed by 0.1 eV, has a peak of 16 at 4.4 eV.", "The mean index rises by 0.3099 from 656 to 486 nm, for an Abbe number of 6.6, which doesn't count, since the crystal absorbs at or near those wavelengths.", "Sunlight (AM1.5G) offers 7.2 mA/cm² above the band gap of 2.42 eV, of which a film 500 nm thick on a mirror, with no reflection at its front, absorbs 5.2. With only the radiative loss of a perfect absorber with that gap, a film's efficiency would be 10.1%.", "Spin–orbit coupling, which is left out, narrows the least direct gap by 0.76 eV, and may move the onsets by as much. The absorption at 589 nm could then be much stronger. A solar cell's efficiency could be far from this one."]}, "run_times": {"this_property": ["HSE06 single point with band energies (12 atoms, 36 k-points, bands at 5 k-points): 25 s on 16 vCPUs (Intel Xeon).", "r²SCAN single point with independent-particle optics (12 atoms, 60 k-points, 30-point k-mesh for the optics, 102 bands, k·p interpolation between the k-points): 46 s on 4 vCPUs (Intel Xeon).", "r²SCAN single point with independent-particle optics (12 atoms, 60 k-points, 1 k-point for the optics, 21 empty bands): 21 s on 4 vCPUs (Intel Xeon).", "Together these used 11 vCPU-minutes."]}}